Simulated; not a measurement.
{"formula": "K3AcPu2O9", "space_group": "C2", "property": "Bader charges", "method": {"name": "r²SCAN+U (U = 1 eV on Pu), with Bader's analysis of the density", "program": "our DFT code", "known_error": "In our tests on over 100 crystals, our DFT code's and VASP's mean charges of an element differed by 0.01 e in the median, and by about 0.3 e at most, in perchlorates, where our DFT code's match a calculation with all the electrons."}, "notes": ["Sites are numbered by element in the order of the structure's list, and are given only where an element's atoms differ by 0.05 e or more.", "A Bader charge is not an oxidation state: in a salt it's usually smaller, and in an alloy it also counts how the atoms share the space.", "Our own script averages the atoms' charges, and gives any maximum of the density on a bond between two like atoms of a non-metal or metalloid to those atoms.", "The values leave out spin–orbit coupling.", "The remaining notes are on the crystal's structure and ground state.", "An order of f orbitals can distort a crystal far more here than it really does.", "With spin–orbit coupling a gap in r²SCAN+U is usually too narrow, so it needn't be nearer the real one than the gap without.", "r²SCAN+U can choose the wrong magnetic order, or give one to a crystal that really has none."], "caution": "The crystal's structure or ground state is in some doubt; see the notes after the results.", "values": {"mean_charges_e": {"K": 0.86, "Ac": 2.29, "Pu": 2.68, "O": -1.14}, "charges_of_unlike_sites_e": {"O1": -1.11, "O2": -1.25, "O3": -1.08, "O4": -1.16, "O5": -1.07}, "mean_basin_volumes_Å3": {"K": 19.3, "Ac": 21.8, "Pu": 14.2, "O": 16.1}}, "structure": {"cell": {"a": 10.702, "b": 6.245, "c": 7.579, "beta": 90.04}, "sites": [["K", "2a", 0, 0, 0], ["K", "4c", 0.1632, 0.4992, 0.3299], ["Ac", "2b", 0, 0.0024, 0.5], ["Pu", "4c", 0.1659, 0.5064, 0.8447], ["O", "2a", 0, 0.4616, 0], ["O", "4c", 0.0835, 0.7582, 0.7086], ["O", "4c", 0.0976, 0.3079, 0.6747], ["O", "4c", 0.1782, 0.0401, 0.3018], ["O", "4c", 0.2376, 0.7064, 0.0188]], "relaxed_in": "r²SCAN+U (U = 1 eV on Pu)", "starting_structure": "a calculated one from the Alexandria database"}, "ground_state": {"method": "r²SCAN+U", "program": "our DFT code", "energy_above_hull_meV_per_atom": 71, "magnetic_order": "antiferromagnetic"}, "notes_on_the_results": {"notes": ["The remaining notes are on the crystal's structure and ground state.", "The crystal's relaxation began in space group P-3m1 with 15 atoms in the primitive cell, and didn't keep that symmetry.", "The ground state's moments on plutonium are the spins alone, without the orbital moments that spin–orbit coupling brings. The real moments on plutonium, and their order, may be quite different, or they may vanish."]}, "run_times": {"this_property": ["Our DFT code, r²SCAN+U single point with Bader charges (15 atoms, 144 k-points, spin-polarised): 1.8 min on 16 vCPUs (Intel Xeon)."]}}